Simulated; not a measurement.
{"formula": "CuGaCrO4", "space_group": "P4_122", "property": "orbital make-up of the electronic states", "method": {"name": "r²SCAN+U (U = 3 eV on Cu and 1 eV on Cr), with Löwdin's projections of the states", "program": "our DFT code", "known_error": "In our tests on eleven compounds of Cr to Ni, VASP's U, which acts on other orbitals than our DFT code's, gave the d states 1 to 9 points more of the valence edge, in one made the lowest empty state another band's, and moved the d states' centre up by up to 0.4 eV and the anion's p down by up to 0.6 in the five where those were compared, while another choice of orbitals often changes a share by 10 to 60% of itself."}, "notes": ["Our DFT code projects the states on free atoms' orbitals, made orthogonal by Löwdin's method, and our own script averages over energy, so counts and shares are approximate.", "A shell's centre is the mean energy of the middle 80% of its filled states, over all its element's atoms, and its marks are the means around their 10% and 90% points. Its count includes its share of the bonds, so a formally empty shell has one too.", "What a shell has below the lowest energy that is counted, as in the 2s bands of N, O and F, is left out, so its count can be short.", "Energies are from the valence-band top, and states are counted down to −12 eV, or −17 for Ga 4s. A shell may have gaps between its marks, so its centre is a mean and needn't be a level. Weight in a distant band can pull a mark far out, and the centre too.", "The U lowers the filled states of the shell that it acts on and raises the empty ones, so these figures depend on its size.", "The shares of the highest filled and the lowest empty state are means over any states that are degenerate with them. Those within 0.3 eV can differ, since a flatter band nearby can outweigh that state.", "The rest of the states lies in shells that aren't named, such as most elements' outer s, or in no orbital, as between the atoms. Most metals' empty p shells aren't projected on, so their neighbours' counts and shares take in part of that weight.", "The remaining notes are on the crystal's structure and ground state.", "In our tests on ten oxides and oxychlorides of divalent Cu, the gap in r²SCAN with a U missed measured ones by 0.4 eV on average, and was from 1.0 too narrow to 0.4 too wide.", "r²SCAN+U can choose the wrong magnetic order, or give one to a crystal that really has none."], "caution": "The crystal's structure or ground state is in some doubt; see the notes after the results.", "values": {"filled_shells": {"Cu 3d": {"electrons_per_atom": 9.2, "centre_eV": -3.73, "lower_mark_eV": -5.8, "upper_mark_eV": -1.6}, "Ga 4s": {"electrons_per_atom": 0.5, "centre_eV": -6.33, "lower_mark_eV": -7.3, "upper_mark_eV": -2.5}, "Ga 4p": {"electrons_per_atom": 0.7, "centre_eV": -4.7, "lower_mark_eV": -6.2, "upper_mark_eV": -2.2}, "Cr 3d": {"electrons_per_atom": 4.1, "centre_eV": -2.15, "lower_mark_eV": -5.7, "upper_mark_eV": -0.3}, "O 2p": {"electrons_per_atom": 5.0, "centre_eV": -3.56, "lower_mark_eV": -6.2, "upper_mark_eV": -1.3}}, "shares_within_0.3_eV_of_the_valence_band_top_percent": {"Cr 3d": 55, "O 2p": 33, "Cu 3d": 7, "Ga 4p": 1, "the rest": 3}, "shares_within_0.3_eV_of_the_conduction_band_bottom_percent": {"Cu 3d": 67, "O 2p": 22, "Cr 3d": 5, "the rest": 4}, "shares_of_the_highest_filled_state_percent": {"Cr 3d": 63, "O 2p": 31, "Cu 3d": 3, "Ga 4p": 1, "the rest": 2}, "shares_of_the_lowest_empty_state_percent": {"Cu 3d": 65, "O 2p": 17, "Cr 3d": 11, "Ga 4p": 1, "the rest": 5}, "other_spins_edge_below_the_valence_band_top_eV": 0.95, "other_spins_edge_above_the_conduction_band_bottom_eV": 2.43, "top_and_bottom_have_opposite_spins": false}, "structure": {"cell": {"a": 6.044, "c": 7.822}, "sites": [["Cu", "4c", 0.2519, 0.2519, 0.375], ["Ga", "4a", 0, 0.2493, 0], ["Cr", "4b", 0.5, 0.2503, 0], ["O", "8d", 0.0348, 0.2503, 0.7489], ["O", "8d", 0.2509, 0.465, 0.0017]], "relaxed_in": "r²SCAN+U (U = 3 eV on Cu and 1 eV on Cr)", "starting_structure": "a calculated one from the Open Quantum Materials Database"}, "ground_state": {"method": "r²SCAN+U", "program": "our DFT code", "energy_above_hull_meV_per_atom": 30, "magnetic_order": "ferrimagnetic"}, "notes_on_the_results": {"notes": ["The remaining notes are on the crystal's structure and ground state.", "The electrons with a U may settle in several states, and this is the lowest that a search found in this cell."]}, "run_times": {"this_property": ["Our DFT code, r²SCAN+U single point with density of states (28 atoms, 100 k-points, 567-point k-mesh for the density of states, spin-polarised): 1.8 min on 16 vCPUs (AMD EPYC)."]}}